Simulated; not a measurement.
{"formula": "Co5Al4Si", "space_group": "P4/mmm", "property": "magnetic moments under pressure", "method": {"name": "r²SCAN, from cells of slightly less and more volume with the shape and atoms relaxed, at 0 K", "program": "dft", "known_error": "In our tests of r²SCAN on three strongly magnetic metals, the net moment's fall with pressure was within 12% of the measured one in two of them, but three times too small in YFe₂, and in 29 crystals whose d ln m/d ln V was 1 or more, another meta-GGA found no magnetic order in half, and typically differed by a factor of two in the rest."}, "notes": ["The remaining notes are on the crystal's structure and ground state.", "r²SCAN puts the magnetic metals Cr, Fe and Co too low in energy beside many of their compounds, so one that has been made can seem unstable, most of all where that element is among its competing phases.", "r²SCAN can give a metal moments that are too large, or that the real one lacks, and can choose the wrong order."], "caution": "The crystal's structure or ground state is in some doubt; see the notes after the results.", "values": {"log_moment_slope_with_log_volume": 3.4, "hydrostatic_bulk_modulus_GPa": 197}, "structure": {"cell": {"a": 2.806, "c": 14.143}, "sites": [["Co", "1a", 0, 0, 0], ["Co", "2g", 0, 0, 0.202], ["Co", "2g", 0, 0, 0.4081], ["Al", "2h", 0.5, 0.5, 0.1015], ["Al", "2h", 0.5, 0.5, 0.3022], ["Si", "1d", 0.5, 0.5, 0.5]], "relaxed_in": "r²SCAN", "starting_structure": "a calculated one from the Alexandria database"}, "ground_state": {"method": "r²SCAN", "program": "dft", "energy_above_hull_meV_per_atom": 15, "magnetic_order": "ferromagnetic", "kind_of_order_is_decided_in_this_method": false}, "notes_on_the_results": {"notes": ["With 2% less and more volume (steps of 0.02 in ln V), and the shape and atoms relaxed, in the same magnetic order, the pressure changes by +4.12 and −3.78 GPa, which is a bulk modulus of 197 GPa. Each 1% of volume changes a by 0.34% and c by 0.31%.", "The integral of the spin density's size, which is 0.29 μB per atom, changes by −7.10% when squeezed and by +6.48% when stretched, so d ln m/d ln V is 3.40. The net moment changes by −0.046 and +0.045 μB per formula unit.", "The remaining notes are on the crystal's structure and ground state.", "The magnetic order is undecided, since the lowest states are too close to rank with confidence."]}, "run_times": {"this_property": ["r²SCAN relaxation in a fixed cell, 7 runs (10 atoms, 784 k-points, spin-polarised): from 19 s (2 steps) to 29 s (4 steps) on 16 vCPUs (AMD EPYC), summing to 2.6 min."]}}